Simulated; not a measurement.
{"formula": "Mn6Co5Pt", "space_group": "Immm", "property": "relaxed structure and formation energy", "method": {"name": "r²SCAN", "program": "dft", "known_error": "On magnetic metals in our tests, it missed measured formation enthalpies by 0.08 eV per atom and volumes by 2% on average. Its competing phases and elements may have used any of our builds. Put on one zero, their energies agreed within 0.13 meV per atom in nine of ten, but about one magnetic run in fifty ended in another state."}, "notes": ["A learned potential took the relaxation's first steps, and DFT finished it. No distortion of lower symmetry was looked for, except any that an order of spins or orbitals brings, so the crystal may be unstable against one.", "The values with spin–orbit coupling rest on a further run, with no atom moved and the spins started along c. All the others leave it out.", "The hull is built from a list of measured and predicted phases of these elements, in the same method. Most of those were relaxed by a learned potential and then loosely by DFT, which in a few left the potential's cell as it was.", "In our tests the cohesive energies of 22 transition metals missed by 0.4 eV per atom on average, and a compound carries its elements' errors in proportion.", "The states at the Fermi level are averaged over about 0.1 eV.", "A label such as Mn1 counts that element's sites, in the structure's order.", "The formation energy is relative to antiferromagnetic δ-Mn (lower in r²SCAN than its usual form), ferromagnetic fcc Co (lower in r²SCAN than its usual form) and fcc Pt.", "Our list of phases has no other structure of this formula, so none was compared.", "r²SCAN puts the magnetic metals Cr, Fe and Co too low in energy beside many of their compounds, so one that has been made can seem unstable, most of all where that element is among its competing phases. In our tests, the formation energies of CoSb, Co₂P, Zr₂Co, HfCo₂, FeGe, FeSi and Cr₃Si lay about 0.1 to 0.2 eV per atom above measured ones, but those of Pt's alloys with Cr or Fe (CrPt₃, FePt, FePt₃ and Fe₃Pt) lay about as far below.", "r²SCAN can give a metal moments that are too large, or that the real one lacks, and can choose the wrong order.", "r²SCAN's large moments on Mn made several metals' volumes over 5% too large in our tests."], "structure": {"cell": {"a": 4.09, "b": 5.802, "c": 12.247}, "sites": [["Mn", "4g", 0, 0.2357, 0], ["Mn", "8l", 0, 0.257, 0.3283], ["Co", "2b", 0, 0.5, 0.5], ["Co", "4i", 0, 0, 0.1674], ["Co", "4j", 0.5, 0, 0.3349], ["Pt", "2c", 0.5, 0.5, 0]], "relaxed_in": "r²SCAN", "before_relaxation": {"source": "a calculated one from the Alexandria database", "space_group": "Immm", "cell": {"a": 4.112, "b": 5.813, "c": 12.32}, "sites": [["Mn", "4g", 0, 0.2358, 0], ["Mn", "8l", 0, 0.257, 0.3284], ["Co", "2b", 0, 0.5, 0.5], ["Co", "4i", 0, 0, 0.1675], ["Co", "4j", 0.5, 0, 0.3347], ["Pt", "2c", 0.5, 0.5, 0]]}}, "values": {"formation_energy_eV_per_atom": -0.214, "energy_above_hull_meV_per_atom": 70, "cohesive_energy_eV_per_atom": 4.27, "band_gap_eV": 0.0, "states_at_fermi_level_per_eV_per_atom": 0.74, "unenhanced_sommerfeld_coefficient_mJ_per_K2_per_mol_of_atoms": 1.74, "density_g_per_cm3": 9.36, "volume_Å3_per_atom": 12.11, "magnetic_order": "ferromagnetic", "kind_of_order_is_decided_in_this_method": true, "net_moment_μB_per_formula_unit": 25.26, "formation_energy_with_spin_orbit_eV_per_atom": -0.214, "band_gap_with_spin_orbit_eV": 0.0, "states_at_fermi_level_with_spin_orbit_per_eV_per_atom": 0.75, "dimensions_of_bonding": 3, "is_polar": false, "nearest_neighbours_Å": {"Mn–Co": 2.45, "Mn–Pt": 2.56}, "neighbours": {"Mn1": "6 Co (4 at 2.46 and 2 at 2.54 Å), 2 Pt at 2.56 Å and 6 Mn (1 at 2.73, 4 at 2.93 and 1 at 3.07 Å)", "Mn2": "7 Co at 2.45 to 2.53 Å, 1 Pt at 2.58 Å and 6 Mn at 2.81 to 2.98 Å", "Co1": "8 Mn (4 at 2.46 and 4 at 2.53 Å), 4 Co at 2.90 Å and 2 Pt at 2.90 Å", "Co2": "8 Mn (2 at 2.46, 2 at 2.47 and 4 at 2.48 Å) and 6 Co at 2.90 Å", "Co3": "8 Mn (2 at 2.45, 4 at 2.53 and 2 at 2.54 Å), 2 Pt at 2.88 Å and 4 Co at 2.90 Å", "Pt": "8 Mn (4 at 2.56 and 4 at 2.58 Å) and 6 Co (4 at 2.88 and 2 at 2.90 Å)"}, "lowest_mixture_of_other_formulas": [{"formula": "MnCo2", "space_group": "Cmmm", "share_of_atoms": 0.417, "formation_energy_eV_per_atom": -0.151, "structure_is_from": "our own calculations"}, {"formula": "Mn2Co", "space_group": "I4/mmm", "share_of_atoms": 0.417, "formation_energy_eV_per_atom": -0.227, "structure_is_from": "our own calculations"}, {"formula": "MnPt", "space_group": "P4/mmm", "share_of_atoms": 0.167, "formation_energy_eV_per_atom": -0.76, "structure_is_from": "the Materials Project"}], "energy_above_that_mixture_meV_per_atom": 70}, "run_times": {"relaxation_and_ground_state": ["The learned potential PET-OMat, first guess at the structure, which DFT may not use (12 atoms): 10 s on 4 vCPUs (AMD EPYC).", "r²SCAN single point, 2 runs (spin-polarised): 20 s (12 atoms, 64 k-points) and 44 s (24 atoms, 32 k-points) on 4 vCPUs (Intel Xeon).", "r²SCAN single point, 41 runs (spin-polarised): from 5 s (12 atoms, 320 k-points, light settings) to 90 s (24 atoms, 288 k-points) on 16 vCPUs, summing to 19 min.", "r²SCAN relaxation, 8 runs (spin-polarised): from 21 s (12 atoms, 243 k-points, 4 steps) to 3.5 min (24 atoms, 140 k-points, 13 steps) on 16 vCPUs, summing to 12 min.", "r²SCAN single point (12 atoms, 320 k-points, spin-polarised, light settings): 2.7 min on 16 vCPUs (AMD EPYC).", "r²SCAN single point with band energies (12 atoms, 576 k-points, bands at 249 k-points, spin-polarised): 23 s on 16 vCPUs (AMD EPYC).", "r²SCAN single point with density of states (12 atoms, 135 k-points, 1,080-point k-mesh for the density of states, spin-polarised): 28 s on 16 vCPUs (Intel Xeon).", "r²SCAN+SOC single point with density of states (12 atoms, 135 k-points, 1,080-point k-mesh for the density of states): 68 s on 16 vCPUs (Intel Xeon).", "Together these used 9.5 vCPU-hours."]}}